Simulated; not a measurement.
{"formula": "RbBaMoF6", "space_group": "P-31c", "property": "Bader charges", "method": {"name": "r²SCAN+U (U = 2.7 eV on Mo), with Bader's analysis of the density", "program": "our DFT code", "known_error": "In our tests on over 100 crystals, our DFT code's and VASP's mean charges of an element differed by 0.01 e in the median, and by about 0.3 e at most, in perchlorates, where our DFT code's match a calculation with all the electrons."}, "notes": ["A Bader charge is not an oxidation state: in a salt it's usually smaller, and in an alloy it also counts how the atoms share the space.", "Our own script averages the atoms' charges, and gives any maximum of the density on a bond between two like atoms of a non-metal or metalloid to those atoms.", "The remaining notes are on the crystal's structure and ground state.", "The gap in r²SCAN+U may be too narrow, but a U on Mo or W can also open a gap in a crystal that is really a metal.", "r²SCAN+U can choose the wrong magnetic order, or give one to a crystal that really has none."], "caution": "The crystal's structure or ground state is in some doubt; see the notes after the results.", "structure": {"cell": {"a": 6.604, "c": 9.067}, "sites": [["Rb", "2b", 0, 0, 0], ["Ba", "2c", "1/3", "2/3", 0.25], ["Mo", "2d", "2/3", "1/3", 0.25], ["F", "12i", 0.0608, 0.4011, 0.6328]], "relaxed_in": "r²SCAN+U (U = 2.7 eV on Mo)", "starting_structure": "a calculated one from the Alexandria database"}, "values": {"mean_charges_e": {"Rb": 0.92, "Ba": 1.75, "Mo": 2.15, "F": -0.8}, "mean_basin_volumes_Å3": {"Rb": 26.7, "Ba": 27.5, "Mo": 13.4, "F": 17.1}}, "ground_state": {"method": "r²SCAN+U", "program": "our DFT code", "energy_above_hull_meV_per_atom": 58, "magnetic_order": "ferromagnetic", "kind_of_order_is_decided_in_this_method": false}, "notes_on_the_results": {"notes": ["The remaining notes are on the crystal's structure and ground state.", "The magnetic order is undecided, since the lowest states are too close to rank with confidence.", "The gap depends on the order: in r²SCAN+U and on the same k-points, another state, with opposed spins and no net moment, has a gap that is 0.08 eV wider."]}, "run_times": {"this_property": ["Our DFT code, r²SCAN+U single point with Bader charges (18 atoms, 144 k-points, spin-polarised): 27 s on 16 vCPUs (Intel Xeon)."]}}